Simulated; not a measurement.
{"formula": "Ti4NbPd3", "space_group": "P4/mmm", "property": "electric field gradients and quadrupole couplings", "method": {"name": "r²SCAN", "program": "our DFT code", "known_error": "In our tests on 74 crystals, none a known magnet or with a U, 83 quadrupole couplings lay typically 10% from the measured ones, but small ones can be far off, and in four salts with nearly degenerate d orbitals Fe's Mössbauer splittings were mostly 1.6 to 3 times too large."}, "notes": ["The gradients are for atoms at rest. Vzz is the tensor's principal value of largest size. A coupling is the size of eQVzz/h, for the isotope's tabulated quadrupole moment Q (Stone, IAEA, INDC(NDS)-0833, 2021). A site's number counts its element's sites in the structure's order.", "The gradients are those of the magnetic state, whose order, uneven filling of the orbitals or slight distortion can give a site a gradient or an asymmetry that the structure's symmetry forbids. Where it makes a site's atoms differ, the largest is given. An NQR line leaves out the hyperfine field of that order, which would split it.", "The remaining notes are on the crystal's structure and ground state.", "r²SCAN can give a metal moments that are too large, or that the real one lacks, and can choose the wrong order."], "caution": "Some of these results are doubtful; see the notes after them.", "values": {"sites": {"Ti1": {"Vzz_1e21_V_per_m2": 1.01, "asymmetry": 0.0, "isotope": "49Ti", "quadrupole_coupling_size_MHz": 6.05, "highest_NQR_line_MHz": 1.3}, "Ti2": {"Vzz_1e21_V_per_m2": -0.23, "asymmetry": 0.0, "isotope": "49Ti", "quadrupole_coupling_size_MHz": 1.38, "highest_NQR_line_MHz": 0.296}, "Nb": {"Vzz_1e21_V_per_m2": 7.82, "asymmetry": 0.0, "Vzz_axis": "along c", "isotope": "93Nb", "quadrupole_coupling_size_MHz": 60.5, "highest_NQR_line_MHz": 10.1}, "Pd1": {"Vzz_1e21_V_per_m2": -6.26, "asymmetry": 0.0, "isotope": "105Pd", "quadrupole_coupling_size_MHz": 99.9, "highest_NQR_line_MHz": 30.0}, "Pd2": {"Vzz_1e21_V_per_m2": -6.82, "asymmetry": 0.0, "isotope": "105Pd", "quadrupole_coupling_size_MHz": 109, "highest_NQR_line_MHz": 32.6}}}, "structure": {"cell": {"a": 3.277, "c": 11.998}, "sites": [["Ti", "2g", 0, 0, 0.1288], ["Ti", "2g", 0, 0, 0.3806], ["Nb", "1c", 0.5, 0.5, 0], ["Pd", "1d", 0.5, 0.5, 0.5], ["Pd", "2h", 0.5, 0.5, 0.2621]], "relaxed_in": "r²SCAN", "starting_structure": "a calculated one from the Alexandria database"}, "ground_state": {"method": "r²SCAN", "program": "our DFT code", "energy_above_hull_meV_per_atom": 50, "magnetic_order": "antiferromagnetic"}, "notes_on_the_results": {"notes": ["By Löwdin's projections, Nb's d orbitals hold 4.63 electrons, and dxy + dx²−y² − (dxz + dyz)/2 − dz² is +0.04, with z along the axis of Vzz. These counts move charge from anions to cations, so they compare only between sites with like neighbours, and to about 0.03 electron. A positive imbalance makes Vzz more positive, but uneven p orbitals, which aren't counted, often outweigh it.", "The gradient at Pd1 and Pd2 is what is left of large parts that cancel. In our repeats of gradients over 0.3 × 10²¹ V/m² that passed our other checks, our DFT code's and VASP's sizes differed by over a quarter at 3 of 36 sites of Pd and 12 of 55 of Pt.", "At Ti1, Ti2, Pd1 and Pd2, a coarser mesh of k-points may change the gradient by up to a quarter, or by 0.04 × 10²¹ V/m² where it is small."]}, "run_times": {"this_property": ["Our DFT code, r²SCAN single point with electric field gradients, 2 runs (16 atoms, spin-polarised): 30 s (800 k-points) and 42 s (512 k-points) on 16 vCPUs (AMD EPYC).", "Our DFT code, r²SCAN single point (16 atoms, 324 k-points, spin-polarised): 50 s on 16 vCPUs (AMD EPYC).", "Together these used 33 vCPU-minutes."]}}